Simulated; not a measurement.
{"formula": "Na2HoErS4", "space_group": "P2/m", "property": "band gap", "method": {"name": "HSE06, without phonons or spin–orbit coupling", "program": "our DFT code", "known_error": "In our tests on six semiconductors with 4f electrons in the core, HSE06's gap was narrower than the measured one, mostly an edge of absorption, by 0.35 eV on average and by up to 0.6."}, "notes": ["Real 4f levels can lie within the gap, and absorb light below it.", "Coordinates of k are in the reciprocal axes of the conventional cell.", "The remaining notes are on the crystal's structure and ground state.", "Ho and Er are calculated as trivalent, with their 4f electrons held in the core, so those moments and levels are left out. Their PAW files are pslibrary's, regenerated with an added f projector that was set by agreement with VASP."], "structure": {"cell": {"a": 6.825, "b": 3.94, "c": 6.992, "beta": 108.98}, "sites": [["Na", "1a", 0, 0, 0], ["Na", "1e", 0.5, 0.5, 0], ["Ho", "1f", 0, 0.5, 0.5], ["Er", "1g", 0.5, 0, 0.5], ["S", "2m", 0.2433, 0, 0.727], ["S", "2n", 0.2588, 0.5, 0.2735]], "relaxed_in": "r²SCAN", "starting_structure": "a calculated one from the Alexandria database"}, "values": {"band_gap_eV": 3.23, "gap_type": "direct", "valence_top_at": "Γ", "conduction_bottom_at": "Γ", "least_direct_gap_eV": 3.23}, "ground_state": {"method": "r²SCAN", "program": "our DFT code", "energy_above_hull_meV_per_atom": 0, "band_gap_eV": 2.69, "magnetic_order_without_4f_moments": "none"}, "notes_on_the_results": {"notes": ["The conduction bands are as low at the zone-boundary point k = (0.5, 0.5, −0.5), to within 0.01 eV."]}, "run_times": {"this_property": ["Our DFT code, HSE06 single point with band energies (8 atoms, 54 k-points, bands at 4 k-points): 78 s on 16 vCPUs (Intel Xeon)."]}}